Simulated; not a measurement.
{"formula": "Na4Dy3TmSe8", "space_group": "R-3m", "property": "band gap", "method": {"name": "HSE06, without phonons or spin–orbit coupling", "program": "our DFT code", "known_error": "In our tests on six semiconductors with 4f electrons in the core, HSE06's gap was narrower than the measured one, mostly an edge of absorption, by 0.35 eV on average and by up to 0.6."}, "notes": ["Whether the gap is direct is left open, since the calculated cell is nearly 4 copies of a smaller one, whose bands it folds together.", "Real 4f levels can lie within the gap, and absorb light below it.", "The remaining notes are on the crystal's structure and ground state.", "Dy and Tm are calculated as trivalent, with their 4f electrons held in the core, so those moments and levels are left out. Their PAW files are pslibrary's, regenerated with an added f projector that was set by agreement with VASP.", "Tm's empty 4f level may really lie below the conduction band, and narrow the gap."], "values": {"band_gap_eV": 2.62, "gap_type": null, "least_direct_gap_eV": null}, "structure": {"cell": {"a": 8.178, "c": 20.588}, "sites": [["Na", "3a", 0, 0, 0], ["Na", "9e", 0.5, 0, 0], ["Dy", "9d", 0.5, 0, 0.5], ["Tm", "3b", 0, 0, 0.5], ["Se", "6c", 0, 0, 0.2444], ["Se", "18h", 0.1652, 0.8348, 0.5772]], "relaxed_in": "r²SCAN+rVV10", "starting_structure": "a calculated one from the Alexandria database"}, "ground_state": {"method": "r²SCAN+rVV10", "program": "our DFT code", "energy_above_hull_meV_per_atom": 1, "band_gap_eV": 2.17, "magnetic_order_without_4f_moments": "none"}, "run_times": {"this_property": ["Our DFT code, HSE06 single point with band energies (16 atoms, 3×3×3 k-mesh, bands at 2 k-points): 1.9 min on 16 vCPUs (Intel Xeon)."]}}